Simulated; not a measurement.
{"material": "Two layers of InSe, parallel", "series": ["Two layers of InSe, parallel: the biaxial strain changes", "Two layers of InSe, parallel: the vertical pressure changes", "One layer on InSe, parallel, on a common lattice: the upper layer changes", "InSe on one layer, parallel, on a common lattice: the lower layer changes", "Bilayers of one compound, of GaSe's type, in which one layer is the mirror image of the other: the compound changes"], "method": "Plane-wave PAW DFT in VASP, with static nuclei and a dipole correction, for a free-standing stack. It's relaxed in r²SCAN+rVV10 at 380 eV and 9×9 k-points, and again in each of rev-vdW-DF2, optB86b-vdW and LDA, on that method's own lattice. The lattice is the lone layer's. HSE06-D3(BJ) gives single points on the r²SCAN+rVV10 structures, at 350 eV and 6×6 k-points. Levels are generalised Kohn–Sham ones, on the mesh and the lines of symmetry, or for HSE06 on its mesh and at the main method's edges and valleys. Spin–orbit coupling is left out unless it's named, and starts with spin were tried in r²SCAN+rVV10. Each layer's type of structure is assumed, and it may never have been made in that form. The whole upper layer is shifted along the cell's long diagonal, and at each shift only its mean place in the plane is held. Each stacking keeps its symmetry, which in the hollows is threefold. Barriers and stresses are read from a Fourier series through those energies and slopes. Real bilayers switch by moving their walls, so the barrier gives no coercive field. The FFT grids are set by hand, so that compared runs share them, and VASP warns wherever one is under its accurate size.", "definitions": "In the eclipsed stacking the facing anions lie over each other, and the hollow ones are a third and two thirds of the cell's long diagonal from it. A stacking's letters are its planes' sites from the bottom, with capitals for the anions and a space between layers. Two layers are parallel if the sites run the same way from the first plane of each to its second. The binding energy is against the layers alone on the same lattice, per area of one interface, and a spacing is between the facing planes of atoms. The potential's step is the electrostatic potential in the vacuum above less that below, and so is positive where the dipole points up. An electron's vacuum level is that much higher below than above. The polarisation is the dipole per area, which is ε₀ times the step. The moved electrons are those that cross the middle of a gap as the layers are put together.", "known_errors": ["Against measurements, r²SCAN+rVV10's mean absolute error, as a share of their mean, is 16% for the steps of BN's and four dichalcogenides' parallel stacks of 2 to 6 layers (chiefly Wang et al., arXiv:2108.07659, and Cao et al., arXiv:2407.20303; 14 values, mostly too low; 18% in changes between like cases, with 13 of 16 the right way; mark met); 2.8% for a BN bilayer's steps up to 1.7 GPa (arXiv:2609.30491; 5 values, mostly too high; 13% in changes between like cases, with 10 of 10 the right way; mark met); 6% for the splittings at K between the layers of WSe₂ (2 values; 36% in changes between like cases, with 1 of 1 the right way; mark met); 7% for bilayers' shear modes (10 values, mostly too low; 29% in changes between like cases, with 4 of 4 the right way; mark met); 6% for their breathing modes (7 values, mostly too low; 48% in changes between like cases, with 5 of 5 the right way; mark met); 51% for a shear wall's width in WS₂ (Weston et al., arXiv:1911.12664, who don't define it; 1 value, too high; mark missed); 0.3% for hexagonal layers' lattice constants, against their bulk crystals' (11 values, mostly too high; 2.2% in changes between like cases, with 53 of 53 the right way; mark met); 1.6% for the distances between layers' middles, against their bulk crystals' (13 values, mostly too high; 3.4% in changes between like cases, with 67 of 67 the right way; mark met). The marks are our own, and were set beforehand.", "Barriers and binding energies weren't checked against measurements. In an early sample of these bilayers, the bridge's energy differs from the RPA's by 6% (40 cases, and 30% at worst) in r²SCAN+rVV10, and by 77% (40 cases, mostly above, and 124% at worst) in HSE06-D3(BJ). Neither the RPA nor HSE06-D3(BJ) has its own spacings, on which that energy depends steeply.", "The LDA has no long-range dispersion. Its binding energies in an early sample of bilayers differ from r²SCAN+rVV10's by 34% (144 cases, mostly below, and 50% at worst).", "In an early sample, Quantum ESPRESSO differs from VASP by 7% (47 cases, mostly below, and at worst −9.9 against +1.9 mV) in the step, and 11% (56 cases, mostly below, and 18% at worst) in the bridge's energy. Each such percentage is the sum of the differences' sizes over the sum of the values'. A later case can differ by more than the sample's worst.", "A Janus layer's own step differs between the codes through Quantum ESPRESSO's potentials, which were made for PBE. In one MoSSe layer its step is 11% under VASP's with PseudoDojo's and 5% over with SG15's, while harder potentials move VASP's by under 2%.", "Band edges and gaps weren't checked against measurements. These methods' gaps, HSE06's included, are usually under a free layer's quasiparticle gap."], "layers_from_the_bottom": [{"layer": "InSe", "structure": "of GaSe's type", "r²SCAN+rVV10": {"own_lattice_constant_A": 4.005, "strain_percent": 0.0, "size_of_its_own_step_V": 0.0}}], "symmetry": "The two hollow stackings are each other's mirror images, with the same energy and opposite dipoles. So only the first is listed, and the bridge and the eclipsed stacking have no vertical dipole.", "lattice_constant_A": {"r²SCAN+rVV10": 4.005, "rev-vdW-DF2": 4.035, "optB86b-vdW": 4.022, "LDA": 3.951}, "binding_energy_in_the_lower_hollow_meV_per_A2": {"r²SCAN+rVV10": 14.76, "LDA": 10.27}, "stackings": {"first hollow": {"sites": "AbbA BccB", "spacing_A": {"r²SCAN+rVV10": 3.121, "rev-vdW-DF2": 3.014, "optB86b-vdW": 3.017, "LDA": 2.875}, "potential's_step_mV": {"r²SCAN+rVV10": -1.1, "rev-vdW-DF2": -9.5, "optB86b-vdW": -9.7, "LDA": -14.1, "HSE06-D3(BJ)": 0.3}, "upward_force_left_on_the_upper_layer_eV_per_A_per_cell": {"HSE06-D3(BJ)": -0.094}, "electrons_moved_up_1e12_per_cm2": {"r²SCAN+rVV10": [0.32]}, "rise_of_the_mean_potential_at_the_atoms_between_the_layers_mV": {"r²SCAN+rVV10": -1.7, "rev-vdW-DF2": -9.8, "rev-vdW-DF2 with spin–orbit coupling": -10.0, "optB86b-vdW": -9.9, "LDA": -15.8, "HSE06": 0.1}, "shear_mode_of_rigid_layers_per_cm": {"r²SCAN+rVV10": 12.7, "optB86b-vdW": 13.0, "LDA": 14.2}, "breathing_mode_of_rigid_layers_per_cm": {"r²SCAN+rVV10": 22.9, "rev-vdW-DF2": 23.0, "optB86b-vdW": 23.1, "LDA": 24.5}, "gap_eV": {"r²SCAN+rVV10": 1.527, "rev-vdW-DF2": 0.954, "rev-vdW-DF2 with spin–orbit coupling": 0.935, "optB86b-vdW": 1.031, "LDA": 1.067, "HSE06": 1.869}, "valence_and_conduction_edges_against_the_vacuum_above_eV": {"r²SCAN+rVV10": [-5.942, -4.415], "rev-vdW-DF2": [-5.848, -4.894], "rev-vdW-DF2 with spin–orbit coupling": [-5.82, -4.885], "optB86b-vdW": [-5.824, -4.793], "LDA": [-5.798, -4.731], "HSE06": [-6.158, -4.288]}, "their_places": {"r²SCAN+rVV10": ["0.15 of the way from Γ to K, with 50% and 50% on the layers from the bottom", "Γ, with 48% and 52% on the layers from the bottom"], "rev-vdW-DF2 with spin–orbit coupling": ["0.19 of the way from Γ to K, with 50% and 50% on the layers from the bottom", "Γ, with 48% and 52% on the layers from the bottom"], "HSE06": ["0.15 of the way from Γ to K, with 50% and 50% on the layers from the bottom", "Γ, with 48% and 52% on the layers from the bottom"]}}, "bridge": {"sites": "midway between the hollows", "energy_over_the_first_hollow_meV_per_cell": {"r²SCAN+rVV10": 18.84, "LDA": 21.16, "HSE06-D3(BJ)": 29.64}, "spacing_A": {"r²SCAN+rVV10": 3.265, "LDA": 3.035}, "upward_force_left_on_the_upper_layer_eV_per_A_per_cell": {"HSE06-D3(BJ)": -0.093}}, "eclipsed": {"sites": "AbbA AbbA", "energy_over_the_first_hollow_meV_per_cell": {"r²SCAN+rVV10": 85.71, "LDA": 81.41, "HSE06-D3(BJ)": 138.06}, "spacing_A": {"r²SCAN+rVV10": 3.884, "rev-vdW-DF2": 3.776, "optB86b-vdW": 3.765, "LDA": 3.708}, "upward_force_left_on_the_upper_layer_eV_per_A_per_cell": {"HSE06-D3(BJ)": -0.08}}}, "sliding_between_the_hollows": {"change_in_the_step_from_the_first_to_the_second_mV": {"r²SCAN+rVV10": 2.3, "rev-vdW-DF2": 19.0, "optB86b-vdW": 19.5, "LDA": 28.2, "HSE06-D3(BJ)": -0.5}, "half_the_change_in_polarisation_pC_per_m": {"r²SCAN+rVV10": 0.01, "rev-vdW-DF2": 0.084, "optB86b-vdW": 0.086, "LDA": 0.125, "HSE06-D3(BJ)": 0.002}, "methods_agree_on_that_change's_sign": "too small to tell in some", "barrier_from_the_lower_hollow_meV_per_cell": {"r²SCAN+rVV10": 18.84, "LDA": 21.16}, "barrier_from_the_lower_hollow_meV_per_A2": {"r²SCAN+rVV10": 1.356, "LDA": 1.565}, "largest_shear_stress_out_of_the_lower_hollow_MPa": {"r²SCAN+rVV10": 296.0, "LDA": 353.0}}, "lone_wall_between_opposite_domains": {"model": "These are worked out from each method's sliding curve and the layer's stiffness, by the continuum Frenkel–Kontorova model of two flat sheets that share the strain, and not from a cell with a wall in it. A shear wall runs along the slip, and a tensile one across it. The width is the slip over its steepest gradient.", "layer's_C11_and_C12_N_per_m": {"r²SCAN+rVV10": [59.9, 17.5], "rev-vdW-DF2": [51.9, 13.9], "optB86b-vdW": [52.7, 14.4], "LDA": [57.5, 16.5]}, "shear_wall's_energy_eV_per_nm": {"r²SCAN+rVV10": 0.653, "optB86b-vdW": 0.641, "LDA": 0.687}, "shear_wall's_width_nm": {"r²SCAN+rVV10": 3.61, "optB86b-vdW": 3.36, "LDA": 3.26}, "tensile_wall's_energy_eV_per_nm": {"r²SCAN+rVV10": 1.097, "optB86b-vdW": 1.063, "LDA": 1.149}, "tensile_wall's_width_nm": {"r²SCAN+rVV10": 6.07, "optB86b-vdW": 5.57, "LDA": 5.46}}, "r²SCAN+rVV10_along_the_long_diagonal": {"shift_from_the_eclipsed_stacking_A": [0.0, 1.156, 2.312, 2.89, 3.469], "energy_meV_per_cell": [85.71, 55.09, 0.0, 10.7, 18.84], "spacing_A": [3.884, 3.564, 3.121, 3.2, 3.265], "potential's_step_mV": [0.0, 0.8, -1.1, -0.1, 0.0]}, "second_code": {"method": "rev-vdW-DF2 in Quantum ESPRESSO, with PseudoDojo's norm-conserving potentials at 90 Ry, on VASP's structures", "bridge's_energy_over_the_first_hollow_meV_per_cell": {"Quantum ESPRESSO": 17.41}, "first_hollow's_step_mV": {"VASP": -9.5, "Quantum ESPRESSO": -8.8}}, "r²SCAN+rVV10_structure_in_the_first_hollow": {"cell_A": [[3.4685, -2.0026, 0.0], [3.4685, 2.0026, 0.0], [0.0, 0.0, 28.0]], "fractional_positions": {"Se": "0.0000 0.0000 0.2533; 0.0000 0.0000 0.4443; 0.3333 0.3333 0.5558; 0.3333 0.3333 0.7467", "In": "0.3333 0.3333 0.2990; 0.3333 0.3333 0.3986; 0.6667 0.6667 0.6014; 0.6667 0.6667 0.7010"}}, "run_times": ["rev-vdW-DF2 single point in Quantum ESPRESSO, 2 runs (8 atoms): 285 to 343 s each on 16 vCPUs (AMD EPYC)."]}